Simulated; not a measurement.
{"formula": "Ca2TaMoO6", "space_group": "P2_1/c", "property": "altermagnetism and spin splitting", "method": {"name": "r²SCAN+U (U = 2.7 eV on Mo)", "program": "dft", "known_error": "Its classing of a given order agreed with a second analysis for all 137 antiferromagnets in our tests, and r²SCAN overstated the largest splitting by 40% in the one metal that we set against photoemission (Yang et al., arXiv:2405.12575)."}, "notes": ["The remaining notes are on the crystal's structure and ground state.", "The gap in r²SCAN+U may be too narrow, but a U on Mo or W can also open a gap in a crystal that is really a metal.", "r²SCAN+U can choose the wrong magnetic order, or give one to a crystal that really has none."], "caution": "Some of these results are doubtful; see the notes after them.", "values": {"is_altermagnet": true, "largest_spin_moment_within_a_sphere_μB": 1.7, "wave_type": "d", "mean_splitting_in_the_top_1_eV_of_filled_states_eV": 0.021, "mean_splitting_in_the_bottom_1_eV_of_empty_states_eV": 0.031, "largest_splitting_in_those_filled_states_eV": 0.112, "is_clearly_below_other_sorts_of_order": false, "best_other_order_less_best_altermagnet_meV_per_magnetic_atom": -0.9}, "structure": {"cell": {"a": 5.488, "b": 5.68, "c": 9.567, "beta": 124.73}, "sites": [["Ca", "4e", 0.2342, 0.0529, 0.7476], ["Mo", "2a", 0, 0, 0], ["Ta", "2d", 0.5, 0, 0.5], ["O", "4e", 0.1592, 0.1931, 0.4517], ["O", "4e", 0.2532, 0.7122, 0.4434], ["O", "4e", 0.3595, 0.0376, 0.2585]], "relaxed_in": "r²SCAN+U (U = 2.7 eV on Mo)", "starting_structure": "a guess, made by putting other elements into a known structure and scaling its cell"}, "ground_state": {"method": "r²SCAN+U", "program": "dft", "energy_above_hull_meV_per_atom": 0, "magnetic_order": "antiferromagnetic"}, "notes_on_the_results": {"notes": ["These values belong to the calculated collinear order, which may well not be the real one, and another order would have others. With no atom moved, an order that alternates from cell to cell lies 0.9 meV per Mo lower than the order that the search found.", "In the calculated order, spins are parallel out to 5.49 Å, and opposed in all of the Mo–Mo pairs at 5.56 Å and in all at 5.58 Å. The real crystal's pattern can be another.", "It is an altermagnet, of d-wave type. No translation or inversion takes one spin's atoms to the other's, but a twofold screw rotation does. So the two spins' bands are split, with a sign that changes across two surfaces through Γ. Of the orders that were searched, the best that isn't an altermagnet lies within 0.5 meV per Mo of it, which is too close to rank. That compares the best order of each sort on the structure and k-points of the search's rougher runs, and so leaves out what each gains by relaxing. An order that alternates from cell to cell is no altermagnet. For each of the 7 distinct ways to double the cell, the one that is most like this order was also run, with no atom moved from this order's own relaxed structure. The lowest of those, which alternates across the (011) planes, lies 0.9 meV per Mo lower. The energy that is given for the best other order counts the lowest of the doubled cells too.", "The splittings leave out spin–orbit coupling, and are between each band and the same band of the other spin at its k-point. A mean splitting is over a mesh of 1,009 k-points that is skewed to keep off the planes where symmetry allows no splitting. The largest splitting found in the top 1 eV of the filled states is 0.11 eV, between −0.48 and −0.37 eV from the valence top, at a point near k = (0.33, 0.17, −0.67). Bands are paired in order of energy, which understates a splitting where they cross. Here k is in the reciprocal axes of the conventional cell.", "The remaining notes are on the crystal's structure and ground state.", "In rougher runs, whose k-points may differ, another magnetic order lies only 0.2 meV per Mo below the one that is given, and has a gap in r²SCAN+U that is about 0.3 eV wider."]}, "run_times": {"this_property": ["r²SCAN+U single point with band energies, 2 runs (20 atoms, 150 k-points, bands at 252 k-points, spin-polarised): 43 to 46 s each on 16 vCPUs (AMD EPYC).", "r²SCAN+U single point, 8 runs (spin-polarised): from 18 s (20 atoms, 96 k-points) to 54 s (40 atoms, 48 k-points) on 16 vCPUs (AMD EPYC), summing to 4.7 min.", "Together these used 99 vCPU-minutes."]}}